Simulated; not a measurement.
{"formula": "MgIn2Ge", "space_group": "P4/mmm", "property": "plasma frequency and Fermi velocity", "method": {"name": "r²SCAN", "program": "The DFT code and BoltzTraP2 26.3.1", "known_error": "In our tests on 28 metals, its plasma frequencies missed the measured ones by 13% in the median and were mostly too high, most of all in the magnets Fe and FeSn, at 1.7 and 2.6 times the measured."}, "notes": ["BoltzTraP2 interpolated the bands from 1360 irreducible k-points. The sums over the Fermi surface are at 300 K, without spin–orbit coupling. The plasma frequency is Drude's, unscreened. All electrons are taken to have one mean free path λ, which isn't calculated. Correlations that make electrons heavier are left out."], "structure": {"cell": {"a": 4.361, "c": 4.689}, "sites": [["Mg", "1a", 0, 0, 0], ["In", "2e", 0, 0.5, 0.5], ["Ge", "1c", 0.5, 0.5, 0]], "relaxed_in": "r²SCAN", "starting_structure": "a calculated one from the Alexandria database"}, "values": {"plasma_frequency_eV": 8.95, "rms_fermi_velocity_1e5_m_per_s": 12.8, "resistivity_times_mean_free_path_1e-16_ohm_m2": 8.35, "lowest_plasma_frequency_eV": 8.78, "highest_plasma_frequency_eV": 9.3, "resistivity_times_mean_free_path_along_best_axis_1e-16_ohm_m2": 7.82, "resistivity_times_mean_free_path_along_worst_axis_1e-16_ohm_m2": 8.64}, "ground_state": {"method": "r²SCAN", "program": "dft", "energy_above_hull_meV_per_atom": 179, "magnetic_order": "none"}, "notes_on_the_results": {"notes": ["The plasma frequency is 8.78 eV in the ab plane and 9.30 along c, with a root mean square of 8.95. On their own k-mesh, these sums have 0.42 states per eV and atom at the Fermi level.", "The resistivity times λ is 8.64 × 10⁻¹⁶ Ω m² in the ab plane and 7.82 along c, with a harmonic mean of 8.35."]}, "run_times": {"this_property": ["r²SCAN single point with band energies, 6 runs (4 atoms, 490 k-points): from 9 s (bands at 220 k-points) to 24 s (bands at 320 k-points) on 4 vCPUs, summing to 1.8 min.", "r²SCAN single point with band energies (4 atoms, 490 k-points, bands at 1,360 k-points): 12 s on 16 vCPUs (Intel Xeon).", "BoltzTraP2, band interpolation and Boltzmann transport, 4 runs (4 atoms, 4 bands): from 9 s (220 irreducible k-points) to 19 s (1,360 irreducible k-points) on 4 vCPUs (Intel Xeon), summing to 48 s.", "Together these used 14 vCPU-minutes."]}}